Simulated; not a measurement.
{"material": "amorphous Nb₀.₈Ti₀.₂O₂.₄ on 4H-SiC", "family": "amorphous insulators on GaN and silicon carbide", "design": {"channel": "4H-SiC", "host": "Nb", "guest": "Ti", "share": 0.2, "nitrogen": 0}, "what": "one cell of amorphous Nb₀.₈Ti₀.₂O₂.₄", "formula": "Nb24Ti6O72", "method": "Quenched from the melt with the learned potential PET-MAD, which also gave the vibrations, and relaxed with its cell in r²SCAN (our DFT code). The gap with vibrations is from one snapshot, so its difference from the gap at rest is noisy. A gap is at Γ. It passes over one filled level for every 20 anions, and up to as many empty ones that are spread over fewer than ten atoms. The number of empty levels that are passed over is 0 in r²SCAN, 0 in HSE06, and in dielectric-dependent PBE0 0 at rest and 2 in the snapshot. So those four gaps may not all end on the same level. With no empty level passed over in each, and the same filled ones, the gaps would be 3.38, 4.41, 4.95 and 3.90 eV. Our DFT code is version 0.2.0, and VASP is version 6.6.1, in our patched build r10. PET-MAD gives forces in two ways, as the gradient of its energy and by a quicker direct prediction, which needn't agree with it. This cell was quenched with the gradient, and the glasses in the method's own check against measurements with the direct forces. The optical permittivity is from r²SCAN in VASP.", "check_against_measurements": {"summary": "Barriers for holes were compared with 18 photoemission values from three groups, mostly of simple oxides on GaN. A change of insulator within one group's values was 0.63 eV off, against 1.03 eV for predicting no change, but among the metal oxides alone it was hardly better than predicting no change. Barriers for electrons failed the same check (1.6 eV off, no better than no change), and oxynitrides, the interface's own dipole and the other properties are unchecked.", "properties": {"barrier for holes": {"bar": "missed, with an error in a change of 0.63 eV, where 0.5 was allowed and predicting no change gives 1.03", "least_change_taken_as_resolved": "0.65 eV"}}, "failed": {"barrier for electrons": "an error in a change of 1.63 eV, against a bar of 0.50 and 1.60 for predicting no change"}}, "known_limit": "Against 12 measured cases on GaN and SiC, ten of this method's conduction edges were within about 0.8 eV, as often high as low. MgO's was about 3 eV too low, and that of an oxide of Al and Ti 1.5 eV too high. So a change in the barrier for electrons between insulators was no better than predicting none.", "caveats": ["By our own rule, a cell is partly crystallised if its cations' strongest Bragg peak is over half a perfect crystal's. Glassy ones have 0.15 to 0.4 of it, and some lie between.", "The hybrid's gaps of these glasses can miss those of real films by about 2 eV either way. Silica's is 9.9 eV against a measured 8.9 (Afanas'ev and Stesmans, 2000), and MgO's barriers on GaN are 2.3 eV for holes and 0.1 for electrons, against a measured 1.2 and 2.8 (Supardan and colleagues, 2019)."], "quench_ps": 14.1, "partly_crystallised": false, "density_g_cm3": 3.979, "optical_permittivity_zz": 4.438, "gap_ev": {"r2scan": 3.379, "hse06": 4.409, "dielectric_dependent_pbe0": 4.951, "dielectric_dependent_pbe0_with_vibrations": null}, "cations": {"Nb": {"anions_around": 5.583, "median_bond_angstrom": 1.941}, "Ti": {"anions_around": 5.0, "median_bond_angstrom": 1.886}}, "largest_force_left_ev_angstrom": 0.038, "structure_from_learned_potential": {"lattice_angstrom": [[11.628, 0.0, 0.0], [0.0, 11.628, 0.0], [0.0, 0.0, 11.628]], "sites_fractional": [["O", 0.0411, 0.3299, 0.272], ["O", 0.3146, 0.2041, 0.9533], ["O", 0.7079, 0.0335, 0.792], ["O", 0.2388, 0.6201, 0.3721], ["Ti", 0.7705, 0.2018, 0.2336], ["O", 0.4495, 0.6663, 0.2043], ["O", 0.227, 0.0285, 0.8484], ["O", 0.417, 0.4663, 0.3355], ["O", 0.2235, 0.6703, 0.1303], ["Ti", 0.7097, 0.7089, 0.6716], ["Nb", 0.8543, 0.0865, 0.7756], ["Nb", 0.9626, 0.4158, 0.1381], ["O", 0.3566, 0.0796, 0.6365], ["O", 0.4275, 0.8525, 0.7727], ["Nb", 0.3057, 0.8001, 0.6788], ["O", 0.0353, 0.2368, 0.4747], ["O", 0.8379, 0.2198, 0.3782], ["Nb", 0.7464, 0.3595, 0.9054], ["O", 0.4351, 0.3358, 0.0684], ["O", 0.3753, 0.8684, 0.547], ["O", 0.8841, 0.9228, 0.663], ["O", 0.851, 0.4806, 0.8159], ["O", 0.0554, 0.5064, 0.4525], ["O", 0.6943, 0.3288, 0.2093], ["Nb", 0.6761, 0.9011, 0.4954], ["O", 0.4849, 0.1037, 0.0869], ["Nb", 0.0815, 0.7248, 0.1086], ["Nb", 0.3247, 0.5678, 0.2503], ["O", 0.1507, 0.5056, 0.6783], ["O", 0.2356, 0.963, 0.4026], ["O", 0.4332, 0.0151, 0.317], ["O", 0.2554, 0.7003, 0.8142], ["O", 0.2918, 0.6633, 0.5918], ["O", 0.7136, 0.723, 0.1191], ["Ti", 0.097, 0.9192, 0.3719], ["Nb", 0.2021, 0.542, 0.5215], ["O", 0.8992, 0.3843, 0.5719], ["Nb", 0.9251, 0.1167, 0.4816], ["Nb", 0.5966, 0.7266, 0.2309], ["Ti", 0.6919, 0.4386, 0.3321], ["O", 0.2825, 0.4147, 0.5009], ["O", 0.7826, 0.7365, 0.8195], ["Nb", 0.2724, 0.3286, 0.0566], ["O", 0.4609, 0.2868, 0.8149], ["O", 0.6174, 0.8387, 0.3496], ["Ti", 0.4893, 0.2177, 0.9754], ["Nb", 0.5369, 0.0086, 0.2005], ["Nb", 0.5621, 0.9408, 0.8082], ["Nb", 0.3162, 0.1536, 0.7826], ["O", 0.2485, 0.4377, 0.9374], ["O", 0.4842, 0.0713, 0.8566], ["O", 0.7133, 0.4749, 0.4885], ["O", 0.586, 0.3279, 0.3911], ["O", 0.9151, 0.6999, 0.9808], ["O", 0.6314, 0.8623, 0.6651], ["O", 0.0675, 0.5714, 0.8869], ["O", 0.1703, 0.8884, 0.6744], ["O", 0.8597, 0.4424, 0.3063], ["O", 0.5489, 0.0074, 0.5057], ["O", 0.8345, 0.927, 0.0169], ["O", 0.6146, 0.458, 0.8944], ["O", 0.7951, 0.9964, 0.455], ["Nb", 0.0172, 0.851, 0.6215], ["Nb", 0.9269, 0.6263, 0.826], ["O", 0.0135, 0.7247, 0.7234], ["Ti", 0.106, 0.9814, 0.9314], ["O", 0.6278, 0.578, 0.6858], ["O", 0.8454, 0.2256, 0.8537], ["O", 0.384, 0.1962, 0.446], ["O", 0.9848, 0.0161, 0.8403], ["O", 0.6843, 0.0689, 0.2311], ["O", 0.0812, 0.0728, 0.0551], ["O", 0.4911, 0.3829, 0.6005], ["O", 0.0089, 0.5674, 0.1441], ["O", 0.0342, 0.0006, 0.5077], ["O", 0.0733, 0.3368, 0.0576], ["O", 0.2201, 0.2144, 0.1744], ["O", 0.6198, 0.8555, 0.9258], ["O", 0.6439, 0.5807, 0.2891], ["O", 0.8458, 0.6142, 0.655], ["Nb", 0.7746, 0.4633, 0.6347], ["Nb", 0.9678, 0.3776, 0.4191], ["O", 0.3888, 0.5165, 0.7762], ["O", 0.5366, 0.8627, 0.1408], ["O", 0.0674, 0.8216, 0.2333], ["O", 0.736, 0.7515, 0.5202], ["Nb", 0.2198, 0.5456, 0.8173], ["O", 0.6462, 0.247, 0.9688], ["Nb", 0.773, 0.7967, 0.9838], ["Nb", 0.0659, 0.1704, 0.1811], ["O", 0.2545, 0.4484, 0.1737], ["Nb", 0.3851, 0.0217, 0.4842], ["O", 0.1077, 0.8341, 0.9889], ["O", 0.9016, 0.2161, 0.1478], ["O", 0.033, 0.0624, 0.2984], ["O", 0.871, 0.1527, 0.6265], ["Nb", 0.441, 0.3428, 0.453], ["O", 0.0464, 0.795, 0.4723], ["O", 0.2231, 0.2569, 0.7342], ["O", 0.6931, 0.3533, 0.7257], ["Nb", 0.5179, 0.4285, 0.759], ["O", 0.8344, 0.4159, 0.0335]]}, "structure_after_r2scan": {"lattice_angstrom": [[11.68, -0.179, -0.12], [-0.179, 11.441, -0.045], [-0.12, -0.045, 11.461]], "sites_fractional": [["O", 0.0331, 0.3344, 0.2789], ["O", 0.3141, 0.2006, 0.9583], ["O", 0.6963, 0.0424, 0.7701], ["O", 0.2365, 0.6173, 0.3699], ["Ti", 0.7657, 0.2045, 0.2348], ["O", 0.4607, 0.6682, 0.2121], ["O", 0.2289, 0.0323, 0.8443], ["O", 0.407, 0.463, 0.329], ["O", 0.2339, 0.6908, 0.1334], ["Ti", 0.7061, 0.6958, 0.663], ["Nb", 0.8477, 0.0772, 0.8026], ["Nb", 0.9666, 0.4247, 0.1426], ["O", 0.3816, 0.0795, 0.6423], ["O", 0.4235, 0.852, 0.777], ["Nb", 0.2987, 0.7941, 0.6833], ["O", 0.0214, 0.2432, 0.4764], ["O", 0.8246, 0.2273, 0.3859], ["Nb", 0.7426, 0.3562, 0.913], ["O", 0.4276, 0.342, 0.0772], ["O", 0.3783, 0.8603, 0.5466], ["O", 0.8441, 0.876, 0.6224], ["O", 0.8544, 0.4759, 0.8194], ["O", 0.04, 0.5111, 0.4547], ["O", 0.6779, 0.327, 0.2142], ["Nb", 0.6904, 0.8952, 0.5086], ["O", 0.4768, 0.109, 0.1044], ["Nb", 0.091, 0.737, 0.1086], ["Nb", 0.3278, 0.5759, 0.2466], ["O", 0.143, 0.4962, 0.6755], ["O", 0.2326, 0.9727, 0.4141], ["O", 0.4354, 0.9911, 0.3238], ["O", 0.2514, 0.6979, 0.8185], ["O", 0.2873, 0.6533, 0.5934], ["O", 0.7326, 0.7596, 0.1165], ["Ti", 0.0943, 0.9287, 0.3794], ["Nb", 0.1946, 0.5357, 0.5145], ["O", 0.9232, 0.3734, 0.6089], ["Nb", 0.9144, 0.1183, 0.4927], ["Nb", 0.61, 0.7363, 0.2255], ["Ti", 0.698, 0.4442, 0.327], ["O", 0.274, 0.4075, 0.4927], ["O", 0.7697, 0.7181, 0.8297], ["Nb", 0.2615, 0.3245, 0.0579], ["O", 0.462, 0.2871, 0.8253], ["O", 0.6281, 0.8482, 0.3419], ["Ti", 0.4837, 0.2239, 0.9905], ["Nb", 0.5363, 0.002, 0.2041], ["Nb", 0.5572, 0.945, 0.8075], ["Nb", 0.3269, 0.1589, 0.7809], ["O", 0.2338, 0.4184, 0.923], ["O", 0.4862, 0.0691, 0.8721], ["O", 0.7839, 0.4533, 0.4742], ["O", 0.5877, 0.3638, 0.412], ["O", 0.9231, 0.7195, 0.9814], ["O", 0.6282, 0.8419, 0.671], ["O", 0.068, 0.5721, 0.8904], ["O", 0.1743, 0.8839, 0.6703], ["O", 0.8613, 0.4435, 0.2803], ["O", 0.5653, 0.9974, 0.5133], ["O", 0.8415, 0.9603, 0.944], ["O", 0.6199, 0.4612, 0.8993], ["O", 0.7981, 0.9976, 0.4398], ["Nb", 0.0032, 0.8612, 0.6259], ["Nb", 0.9305, 0.6303, 0.8324], ["O", 0.0097, 0.7394, 0.7383], ["Ti", 0.1016, 0.9868, 0.9128], ["O", 0.6285, 0.5558, 0.6755], ["O", 0.8515, 0.2182, 0.8746], ["O", 0.3997, 0.1908, 0.4369], ["O", 0.9955, 0.993, 0.7834], ["O", 0.6871, 0.0652, 0.2235], ["O", 0.0635, 0.0834, 0.0347], ["O", 0.4747, 0.3745, 0.6103], ["O", 0.0208, 0.5784, 0.1424], ["O", 0.0292, 0.0083, 0.5207], ["O", 0.0719, 0.332, 0.0628], ["O", 0.2133, 0.2128, 0.1791], ["O", 0.627, 0.8649, 0.9254], ["O", 0.6621, 0.5905, 0.282], ["O", 0.8486, 0.6124, 0.6588], ["Nb", 0.7952, 0.4468, 0.6485], ["Nb", 0.9431, 0.3814, 0.4263], ["O", 0.3908, 0.5192, 0.7861], ["O", 0.5338, 0.8611, 0.1291], ["O", 0.0712, 0.8303, 0.2378], ["O", 0.7069, 0.7284, 0.5076], ["Nb", 0.2163, 0.5375, 0.8137], ["O", 0.646, 0.2455, 0.982], ["Nb", 0.781, 0.8127, 0.9687], ["Nb", 0.056, 0.1725, 0.1759], ["O", 0.2535, 0.463, 0.1548], ["Nb", 0.3977, 0.0108, 0.489], ["O", 0.1152, 0.8472, 0.9855], ["O", 0.8927, 0.2155, 0.1469], ["O", 0.0296, 0.0642, 0.297], ["O", 0.8671, 0.1351, 0.6427], ["Nb", 0.4352, 0.3454, 0.453], ["O", 0.0429, 0.7999, 0.4828], ["O", 0.2332, 0.2551, 0.7223], ["O", 0.6981, 0.3407, 0.7329], ["Nb", 0.5174, 0.4349, 0.7615], ["O", 0.8361, 0.4208, 0.0373]]}, "notes_on_the_results": {"why_null": "Values of dielectric_dependent_pbe0_with_vibrations that aren't known to be sound are left out."}, "run_times": ["r²SCAN and HSE06 on the channel's crystal in our DFT code (8 atoms): 8 s on 16 vCPUs (Intel Xeon).", "melt and quench of the insulator on the channel with PET-MAD, 10 runs (265 atoms): 672 to 1,537 s each on 16 vCPUs (AMD EPYC, Intel Xeon).", "r²SCAN relaxation of the stack in our DFT code, 10 runs (361 atoms): 306 to 765 s each on 16 vCPUs (Intel Xeon).", "melt, quench and vibrations of the glass with PET-MAD, on its energy's gradient, 6 runs (102 atoms): 1,622 to 1,742 s each on 4 vCPUs (Intel Xeon).", "r²SCAN relaxation of the glass in our DFT code, 6 runs (102 atoms): 214 to 2,895 s each on 16 vCPUs (AMD EPYC, Intel Xeon).", "levels of the glass in our DFT code, once with HSE06 and twice with dielectric-dependent PBE0, 6 runs (102 atoms): 273 to 605 s each on 16 vCPUs (AMD EPYC, Intel Xeon)."]}